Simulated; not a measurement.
{"formula": "CaTiO(PO4)", "space_group": "C2/c", "property": "relaxed structure and formation energy", "method": {"name": "r²SCAN+U (U = 1.4 eV on Ti)", "program": "dft", "known_error": "On oxides and halides with a U in our tests, it missed measured formation enthalpies by 0.03 eV per atom and volumes by 1% on average. Its competing phases and elements may have used any of our builds. Put on one zero, their energies agreed within 0.13 meV per atom in nine of ten, but about one magnetic run in fifty ended in another state."}, "notes": ["A learned potential took the relaxation's first steps, and DFT finished it. No distortion of lower symmetry was looked for, except any that an order of spins or orbitals brings, so the crystal may be unstable against one.", "The hull is built from a list of measured and predicted phases of these elements, in the same method. Most of those were relaxed by a learned potential and then loosely by DFT, which in a few left the potential's cell as it was.", "The energies of the metals with a U, and of O₂, F₂ and Cl₂, each have a shift that is fitted to measured formation enthalpies.", "A label such as O1 counts that element's sites, in the structure's order.", "The formation energy is relative to fcc Ca, Ti's fitted energy, black P (measured enthalpies usually start from red P or else from white P, which lies higher) and O₂'s fitted energy.", "Our list of phases has no other structure of this formula, so none was compared.", "The relaxed crystal is itself among the listed phases, one from the Materials Project.", "Its gap is called direct or indirect in the zone of the magnetic cell, which is twice as large as the crystal's primitive cell and folds its bands.", "In our tests on six oxides and oxyhalides of Ti or V with one d electron, the gap in r²SCAN with a U was 0.1 to 0.7 eV too narrow in three, but about 0.8 too wide in the three whose measured gaps are only 0.1 to 0.2 eV.", "r²SCAN+U can choose the wrong magnetic order, or give one to a crystal that really has none.", "A U can give moments to a compound with one d electron that really has none, as it does the metal SrVO₃, and VO₂, whose ions really pair."], "caution": "Some of these results are doubtful; see the notes after them.", "structure": {"cell": {"a": 6.624, "b": 8.836, "c": 6.95, "beta": 112.17}, "sites": [["Ca", "4e", 0, 0.3327, 0.25], ["Ti", "4a", 0, 0, 0], ["P", "4e", 0, 0.678, 0.25], ["O", "4e", 0, 0.0814, 0.25], ["O", "8f", 0.1108, 0.2215, 0.6357], ["O", "8f", 0.1644, 0.4269, 0.9115]], "relaxed_in": "r²SCAN+U (U = 1.4 eV on Ti)", "before_relaxation": {"source": "a calculated one from the Alexandria database", "space_group": "C2/c", "cell": {"a": 6.699, "b": 8.888, "c": 7.033, "beta": 112.52}, "sites": [["Ca", "4e", 0, 0.3315, 0.25], ["Ti", "4a", 0, 0, 0], ["P", "4e", 0, 0.6775, 0.25], ["O", "4e", 0, 0.0787, 0.25], ["O", "8f", 0.1082, 0.2219, 0.6339], ["O", "8f", 0.1662, 0.4281, 0.9092]]}}, "values": {"formation_energy_eV_per_atom": -3.139, "energy_above_hull_meV_per_atom": 2, "band_gap_eV": 2.0, "gap_is_direct": true, "least_direct_gap_eV": 2.0, "density_g_per_cm3": 3.51, "volume_Å3_per_atom": 11.77, "magnetic_order": "antiferromagnetic", "kind_of_order_is_decided_in_this_method": false, "net_moment_μB_per_formula_unit": 0.0, "dimensions_of_bonding": 3, "is_polar": false, "nearest_neighbours_Å": {"P–O": 1.54, "Ti–O": 1.88, "Ca–O": 2.22}, "neighbours": {"Ca": "9 O (7 at 2.22 to 2.68 and 2 at 3.06 Å) [2 more O at 3.65 Å]", "Ti": "6 O (2 at 1.88, 2 at 2.17 and 2 at 2.18 Å, the nearest two 180° apart) [TiO₆ octahedron, uneven bonds, angles 86 to 94°]", "P": "4 O (2 at 1.54 and 2 at 1.55 Å)", "O1": "2 Ti at 1.88 Å (135° apart) and 1 Ca at 2.22 Å", "O2": "1 P at 1.55 Å, 1 Ti at 2.18 Å (P–O–Ti 126°) and 2 Ca at 2.44 and 2.68 Å", "O3": "1 P at 1.54 Å, 1 Ti at 2.17 Å (P–O–Ti 139°) and 2 Ca at 2.46 and 3.06 Å"}, "shortest_distances_of_other_pairs_Å": {"Ca–P": 3.05, "Ca–Ti": 3.42, "Ti–Ti": 3.47}, "lowest_mixture_of_other_formulas": [{"formula": "Ca3(PO4)2", "space_group": "R3", "share_of_atoms": 0.542, "formation_energy_eV_per_atom": -3.229, "structure_is_from": "the Materials Project"}, {"formula": "TiO2", "space_group": "I4_1/amd", "share_of_atoms": 0.312, "formation_energy_eV_per_atom": -3.301, "structure_is_from": "the Materials Project"}, {"formula": "TiPO4", "space_group": "Cmcm", "share_of_atoms": 0.125, "formation_energy_eV_per_atom": -2.883, "structure_is_from": "the Materials Project"}, {"formula": "P", "share_of_atoms": 0.021}], "energy_above_that_mixture_meV_per_atom": 2}, "notes_on_the_results": {"notes": ["The lowest orders that were compared lie within 1 meV per magnetic atom of each other, so in this method the crystal would order only below about 10 K, if at all, unless other pairs of spins couple more strongly.", "Through its 9 O, Ca shares edges with 4 Ca, 4 Ti and 3 P, and corners with 2 Ti and 2 P. Through its 6 O, Ti shares edges with 4 Ca, and corners with 2 Ca, 2 Ti (Ti–O–Ti 135°) and 4 P. Through its 4 O, P shares edges with 3 Ca, and corners with 2 Ca and 4 Ti.", "The TiO₂ in the mixture lies 8 meV per atom below its usual form, which is in space group P4_2/mnm (COD 9001681).", "The magnetic order is undecided, since the lowest states are too close to rank with confidence.", "The gap depends on the order: in r²SCAN+U and on the same k-points, another state, with a net moment of 1.0 μB per formula unit, has a gap that is 0.15 eV narrower.", "Occupations of the d shells' natural orbitals, out of 1 for each spin, with U = 1.4 eV on Ti: Ti, majority 0.99, 0.26, 0.15, 0.14, 0.13 and minority 0.24, 0.14, 0.12, 0.11, 0.04.", "The electrons with a U may settle in several states, and this is the lowest that a search found in this cell."]}, "run_times": {"relaxation_and_ground_state": ["The learned potential PET-MAD, first guess at the structure, which DFT may not use (16 atoms): 11 s on 4 vCPUs (AMD EPYC).", "r²SCAN+U single point, 8 runs: from 7 s (16 atoms, 48 k-points, light settings) to 16 s (32 atoms, 16 k-points, spin-polarised, light settings) on 4 vCPUs (AMD EPYC), summing to 1.7 min.", "r²SCAN+U single point, 10 runs (spin-polarised): from 8 s (32 atoms, 24 k-points, light settings) to 22 s (32 atoms, 120 k-points) on 16 vCPUs (AMD EPYC), summing to 2.1 min.", "r²SCAN+U search for the lowest filling of the orbitals, 2 runs (spin-polarised, light settings): 18 s (16 atoms, 18 k-points) and 26 s (32 atoms, 8 k-points) on 4 vCPUs (AMD EPYC).", "r²SCAN+U relaxation (16 atoms, 48 k-points, spin-polarised, 6 steps): 14 s on 16 vCPUs (AMD EPYC).", "r²SCAN+U single point with band energies, 2 runs (32 atoms, 120 k-points, spin-polarised): 27 s (bands at 20 k-points) and 50 s (bands at 86 k-points) on 16 vCPUs (AMD EPYC).", "Together these used 68 vCPU-minutes."]}}